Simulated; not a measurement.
{"formula": "CuGe2As3", "space_group": "Imm2", "property": "plasma frequency and Fermi velocity", "method": {"name": "r²SCAN", "program": "The DFT code and BoltzTraP2 26.3.1", "known_error": "In our tests on 28 metals, its plasma frequencies missed the measured ones by 13% in the median and were mostly too high, most of all in the magnets Fe and FeSn, at 1.7 and 2.6 times the measured."}, "notes": ["BoltzTraP2 interpolated the bands from 249 irreducible k-points. The sums over the Fermi surface are at 300 K, without spin–orbit coupling. The plasma frequency is Drude's, unscreened. All electrons are taken to have one mean free path λ, which isn't calculated. Correlations that make electrons heavier are left out."], "values": {"plasma_frequency_eV": 1.85, "rms_fermi_velocity_1e5_m_per_s": 5.87, "resistivity_times_mean_free_path_1e-16_ohm_m2": 88.1, "lowest_plasma_frequency_eV": 1.06, "highest_plasma_frequency_eV": 2.53, "resistivity_times_mean_free_path_along_best_axis_1e-16_ohm_m2": 49.0, "resistivity_times_mean_free_path_along_worst_axis_1e-16_ohm_m2": 281}, "structure": {"cell": {"a": 3.97, "b": 11.835, "c": 5.62}, "sites": [["Cu", "2a", 0, 0, 0], ["Ge", "4d", 0, 0.3362, 0.0214], ["As", "2b", 0, 0.5, 0.2801], ["As", "4d", 0, 0.1598, 0.2534]], "relaxed_in": "r²SCAN", "starting_structure": "a calculated one from the Alexandria database"}, "ground_state": {"method": "r²SCAN", "program": "dft", "energy_above_hull_meV_per_atom": 6, "magnetic_order": "none"}, "notes_on_the_results": {"notes": ["The plasma frequency is 2.53 eV along a, 1.64 along c and 1.06 along b, with a root mean square of 1.85. On their own k-mesh, these sums have 0.083 states per eV and atom at the Fermi level.", "The resistivity times λ is 49.0 × 10⁻¹⁶ Ω m² along a, 99.3 along c and 281 along b, with a harmonic mean of 88.1.", "The remaining notes are on the crystal's structure and ground state.", "The crystal lies 6 meV per atom above another structure of this formula, one from Alexandria in space group Cc."]}, "run_times": {"this_property": ["r²SCAN single point with band energies (6 atoms, 320 k-points, bands at 98 k-points): 22 s on 4 vCPUs (AMD EPYC).", "r²SCAN single point with band energies, 2 runs (6 atoms, 320 k-points): 10 s (bands at 249 k-points) and 12 s (bands at 320 k-points) on 16 vCPUs (AMD EPYC).", "BoltzTraP2, band interpolation and Boltzmann transport, 2 runs (6 atoms, 5 bands): 6 s (98 irreducible k-points) and 7 s (249 irreducible k-points) on 4 vCPUs (Intel Xeon).", "Together these used 8.2 vCPU-minutes."]}}